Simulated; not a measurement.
{"formula": "Cr5Ge3", "space_group": "I4/mcm", "property": "phonon spectrum", "method": {"name": "harmonic phonons by finite displacements in r²SCAN", "program": "The DFT code for the forces and phonopy 4.13 for the interpolation, with our own scripts for the force constants and sums", "known_error": "In our tests on crystals that r²SCAN makes magnetic metals, the highest optical frequency at Γ, without any longitudinal shift, was typically 4% from the measured one and at worst 19% (12 crystals), but it gave a stable ferromagnet (hcp Co) a large imaginary mode in two programs."}, "notes": ["The force constants are from frozen waves at 8 distinct wavevectors, on a superlattice that is at least 19 Å across.", "The k-mesh stands for a supercell 39 Å across, and not the 48 or more that we aim at in a metal, to keep within our limits on one calculation's memory and time.", "Its magnetic state has less symmetry than its space group, as has any distortion that comes with it, which can split modes, and where it makes two kinds of one named point, the softer is listed.", "The electrons are smeared by 0.15 eV, which weakens any anomaly that comes from the Fermi surface.", "The sums over the modes are given whether or not the crystal survives to each temperature, and leave out anharmonicity, thermal expansion, the electrons' part and the spins' part.", "The k-points can move a metal's low modes far: in our tests a denser mesh raised one by half in one metal, and made a large imaginary one real in another.", "An instability that the Fermi surface causes between the calculated wavevectors could be missed, as could a weak one to a uniform strain.", "The Debye temperature is that of a Debye spectrum with the same mean frequency, and can lie far from the usual one, which rests on the sound waves.", "The dispersion's lines are in the reciprocal axes of the conventional cell, and run from Γ up to the wave that doubles the primitive cell. A point with * is interpolated, which is least sure for the lowest branches, and can make a real mode imaginary.", "Wavevectors q are in the reciprocal axes of the conventional cell. After ≡ comes the shortest equivalent one.", "The remaining notes are on the crystal's structure and ground state.", "r²SCAN can give a metal moments that are too large, or that the real one lacks, and can choose the wrong order.", "r²SCAN's large moments on Cr made several metals' volumes over 5% too large in our tests."], "caution": "The crystal's structure or ground state is in some doubt; see the notes after the results.", "values": {"has_imaginary_modes": false, "highest_frequency_cm-1": 279, "optical_frequencies_at_gamma_cm-1": [86, 86, 91, 105, 108, 109, 109, 118, 118, 128, 130, 131, 131, 131, 142, 142, 142, 149, 160, 163, 169, 169, 169, 174, 182, 182, 185, 185, 197, 197, 200, 211, 211, 220, 220, 221, 228, 233, 233, 247, 257, 262, 267, 273, 273], "frequencies_at_zone_boundary_cm-1": {"q = (1/2, 1/2, 0)": [49, 58, 66, 72, 86, 96, 99, 100, 105, 107, 114, 115, 117, 124, 125, 130, 132, 142, 143, 144, 150, 151, 159, 160, 164, 166, 172, 172, 177, 188, 189, 191, 196, 200, 209, 210, 219, 226, 230, 233, 238, 245, 250, 254, 254, 266, 273, 274], "q = (0, 0, 1) ≡ (1, 0, 0)": [68, 68, 68, 76, 84, 86, 86, 92, 92, 108, 108, 115, 128, 135, 135, 137, 137, 144, 150, 150, 156, 156, 159, 163, 165, 169, 169, 182, 183, 183, 184, 193, 195, 195, 207, 207, 220, 221, 226, 226, 231, 231, 233, 258, 268, 277, 277, 279], "q = (1/2, 0, 1/2)": [74, 74, 80, 80, 88, 88, 93, 93, 96, 96, 107, 107, 114, 114, 120, 120, 133, 133, 146, 146, 148, 148, 164, 164, 172, 172, 181, 181, 195, 195, 197, 197, 208, 208, 213, 213, 220, 220, 224, 224, 233, 233, 249, 249, 264, 264, 272, 272]}, "dispersion_cm-1": {"(ζ, 0, 0)": {"ζ = 0": [0, 0, 0, 86, 86, 91, 105, 108, 109, 109, 118, 118, 128, 130, 131, 131, 131, 142, 142, 142, 149, 160, 163, 169, 169, 169, 174, 182, 182, 185, 185, 197, 197, 200, 211, 211, 220, 220, 221, 228, 233, 233, 247, 257, 262, 267, 273, 273], "ζ = 1/2*": [42, 47, 75, 79, 83, 91, 98, 100, 101, 102, 107, 114, 117, 124, 124, 130, 134, 144, 147, 148, 154, 160, 161, 165, 170, 173, 178, 179, 181, 184, 188, 190, 192, 200, 204, 209, 212, 216, 225, 226, 238, 241, 255, 258, 259, 267, 270, 277], "ζ = 1": [68, 68, 68, 76, 84, 86, 86, 92, 92, 108, 108, 115, 128, 135, 135, 137, 137, 144, 150, 150, 156, 156, 159, 163, 165, 169, 169, 182, 183, 183, 184, 193, 195, 195, 207, 207, 220, 221, 226, 226, 231, 231, 233, 258, 268, 277, 277, 279]}, "(ζ, ζ, 0)": {"ζ = 0": [0, 0, 0, 86, 86, 91, 105, 108, 109, 109, 118, 118, 128, 130, 131, 131, 131, 142, 142, 142, 149, 160, 163, 169, 169, 169, 174, 182, 182, 185, 185, 197, 197, 200, 211, 211, 220, 220, 221, 228, 233, 233, 247, 257, 262, 267, 273, 273], "ζ = 1/4*": [30, 36, 58, 74, 88, 88, 99, 105, 109, 110, 112, 118, 119, 119, 120, 135, 141, 142, 147, 148, 148, 160, 161, 164, 165, 172, 174, 176, 180, 188, 188, 190, 190, 201, 210, 211, 216, 218, 225, 230, 240, 243, 246, 255, 261, 268, 271, 273], "ζ = 1/2": [49, 58, 66, 72, 86, 96, 99, 100, 105, 107, 114, 115, 117, 124, 125, 130, 132, 142, 143, 144, 150, 151, 159, 160, 164, 166, 172, 172, 177, 188, 189, 191, 196, 200, 209, 210, 219, 226, 230, 233, 238, 245, 250, 254, 254, 266, 273, 274]}, "(0, 0, ζ)": {"ζ = 0": [0, 0, 0, 86, 86, 91, 105, 108, 109, 109, 118, 118, 128, 130, 131, 131, 131, 142, 142, 142, 149, 160, 163, 169, 169, 169, 174, 182, 182, 185, 185, 197, 197, 200, 211, 211, 220, 220, 221, 228, 233, 233, 247, 257, 262, 267, 273, 273], "ζ = 1/2*": [65, 65, 82, 82, 84, 87, 94, 95, 95, 106, 106, 113, 115, 116, 116, 122, 130, 136, 136, 147, 148, 161, 161, 162, 175, 181, 182, 186, 192, 192, 196, 196, 207, 207, 217, 220, 220, 224, 226, 226, 227, 234, 234, 244, 260, 269, 276, 276], "ζ = 1": [68, 68, 68, 76, 84, 86, 86, 92, 92, 108, 108, 115, 128, 135, 135, 137, 137, 144, 150, 150, 156, 156, 159, 163, 165, 169, 169, 182, 183, 183, 184, 193, 195, 195, 207, 207, 220, 221, 226, 226, 231, 231, 233, 258, 268, 277, 277, 279]}}, "density_of_states": {"bin_width_cm-1": 20, "percent_of_modes": [0, 0, 1, 5, 10, 11, 9, 10, 11, 11, 8, 9, 6, 7]}, "mean_frequency_cm-1": 166, "mean_frequency_by_element_cm-1": {"Cr": 167, "Ge": 164}, "debye_temperature_of_the_mean_frequency_K": 318, "widest_gap_cm-1": 0, "zero_point_energy_meV_per_atom": 30.9, "vibrational_free_energy_meV_per_atom": {"50 K": 30, "100 K": 27, "200 K": 9, "298 K": -21, "600 K": -154, "1000 K": -390}, "vibrational_entropy_J_per_K_mol_atoms": {"50 K": 2.9, "100 K": 10.7, "200 K": 24.0, "298 K": 33.2, "600 K": 50.0, "1000 K": 62.7}, "isochoric_heat_capacity_J_per_K_mol_atoms": {"50 K": 6.7, "100 K": 15.8, "200 K": 21.9, "298 K": 23.5, "600 K": 24.6, "1000 K": 24.8}, "isochoric_specific_heat_at_298_K_J_per_g_K": 0.394, "mean_on_site_force_constant_N_per_m": {"Cr": 95, "Ge": 134}, "rms_displacement_along_one_axis_at_298_K_Å": {"Cr": 0.093, "Ge": 0.084}, "rms_displacement_along_one_axis_at_0_K_Å": {"Cr": 0.048, "Ge": 0.041}, "rms_displacement_by_axis_at_298_K_Å": {"Cr": {"c": 0.104, "perpendicular to c": 0.087}, "Ge": {"c": 0.09, "perpendicular to c": 0.082}}}, "structure": {"cell": {"a": 9.737, "c": 4.964}, "sites": [["Cr", "4b", 0, 0.5, 0.25], ["Cr", "16k", 0.0761, 0.2319, 0], ["Ge", "4a", 0, 0, 0.25], ["Ge", "8h", 0.1668, 0.6668, 0]], "relaxed_in": "r²SCAN", "starting_structure": "a calculated one from the Materials Project"}, "ground_state": {"method": "r²SCAN", "program": "dft", "energy_above_hull_meV_per_atom": 0, "magnetic_order": "antiferromagnetic"}, "notes_on_the_results": {"notes": ["The zone's boundary is listed only where a wave doubles the cell. The softest mode there has 55% of its kinetic energy on Cr and 45% on Ge, and moves the atoms mostly along c. Ge moves furthest.", "The spectrum has no gap wider than 6 cm⁻¹.", "The forces are those of its calculated antiferromagnetic order at 0 K.", "The remaining notes are on the crystal's structure and ground state.", "In its magnetic order, a distortion shifts atoms by up to 0.08 Å, which is averaged out in the structure that is given."]}, "run_times": {"this_property": ["r²SCAN single point, 46 runs (spin-polarised): from 31 s (16 atoms, 192 k-points) to 4.8 min (32 atoms, 96 k-points) on 16 vCPUs (AMD EPYC), summing to 98 min.", "r²SCAN single point, 70 runs (spin-polarised): from 1.7 min (32 atoms, 96 k-points) to 11 min (96 atoms, 32 k-points) on 16 vCPUs (AMD EPYC), summing to 7.8 h.", "phonopy, phonon spectrum and thermal properties from given force constants (16 atoms): 3 s on 4 vCPUs (AMD EPYC).", "phonopy, phonon density of states from given force constants (16 atoms): 2 s on 4 vCPUs (AMD EPYC).", "phonopy, phonon dispersion from given force constants (16 atoms): 2 s on 4 vCPUs (AMD EPYC).", "Together these used 151 vCPU-hours."]}}